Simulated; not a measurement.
{"reaction": "GaCl2(SMe) → GaCl2 + SMe", "what": "Loss of SMe from dichloro(methanethiolato)gallium as a radical, in the gas", "ligands": {"SMe": "methanethiolato"}, "about": "Each species is calculated as one uncharged molecule in vacuum, in its lowest form found, whatever its form in a real solid, liquid or vapour. Molecules are chosen to fill series, and some have never been made.", "series": ["Loss of SMe from MCl2(SMe) as a radical, in the gas", "Loss of X from GaCl2X as a radical, in the gas", "Loss of SMe from Ga(SMe)Z2 as a radical, in the gas"], "method": {"program": "The DFT code, in Gaussian basis sets, with all electrons and scalar relativity (X2C).", "structures": "Shapes, conformers and spins were searched with the learned potential OrbMol-v2. The lowest few of each spin were then relaxed in PBE0-D3(BJ), which also gave the harmonic vibrations. That used x2c-TZVPPall on C and H, and the energies' basis on other atoms.", "energies": "Single points on those structures, each with a search for lower electronic states, in x2c-TZVPPall (quadruple zeta from K on) with added diffuse functions, and with no counterpoise correction. Open shells are unrestricted, and so is a singlet where that lowers it. Each species has the spin that is lowest in ωB97M-V, which is the main method. ωB97M(2) is a double hybrid.", "CCSD(T)": "On restricted Hartree–Fock orbitals, in x2c-TZVPPall, plus MP2's change on going to x2c-QZVPPall with added diffuse functions. Hf to Hg instead have cc-pwCVTZ-PP and cc-pwCVQZ-PP, with core potentials. The valence is correlated, with any shells just under it, and the rest is frozen. It isn't extrapolated to a complete basis.", "thermal_terms": "An ideal gas at 1 bar, of rigid rotors with PBE0-D3(BJ)'s unscaled harmonic vibrations. The entropy of modes under about 100 cm⁻¹ is damped by Grimme's formula. Only one conformer counts, so entropies and free energies of floppy molecules are rough. All the methods share these terms, and the spin–orbit shift.", "charges_and_bond_orders": "Intrinsic charges and spin populations come from the DFT code's own form of intrinsic atomic orbitals, and bond orders are Wiberg–Mayer indices in similar orbitals.", "spin_orbit_coupling": "Only degenerate radicals' first-order lowering is counted, from their PBE0 orbitals, or for a free atom from the DFT code's built-in PBE atom."}, "check_against_measurements": "This reaction counts as unchecked, as the check had too few cases like it. On 36 measured main-group bond enthalpies (nearly all to H, halogens or alkyls, and none of them to Ga or In), ωB97M-V is off by a mean of 10 kJ/mol (3.1%), and passes the marks that were set beforehand.", "check_of_the_search": "Of 139 random reactions that were searched again, with 2.5 times the effort and other random starts, 0 of 263 species and 2 of 32 saddles came out over 4 kJ/mol lower. The largest fall in a barrier was 41 kJ/mol (13%). The reaction enthalpies moved by a mean of 0.1 kJ/mol (0.04%). That leaves out 1 whose repeat hadn't ended.", "products_less_reactants": {"enthalpy_at_298_K_kJ_per_mol": {"ωB97M-V": 314.0, "PBE0-D3(BJ)": 309.4, "r²SCAN-D4": 305.6, "ωB97M(2)": 321.8, "CCSD(T)": 323.0}, "agreement": "The 5 values agree on its sign. They span 17 kJ/mol, or 6% of ωB97M-V's.", "its_parts_kJ_per_mol": {"ωB97M-V electronic energy": 326.3, "spin–orbit shift": -2.2, "PBE0-D3(BJ) zero-point energy": -11.2, "heating to 298 K": 1.1}, "PBE0-D3(BJ)_entropy_at_298_K_J_per_mol_K": 162, "ωB97M-V_Gibbs_energy_at_1_bar_kJ_per_mol": {"298 K": 266, "500 K": 231, "700 K": 196}, "D3(BJ)_dispersion's_part_of_PBE0's_value_kJ_per_mol": 9.5}, "the_broken_bond_in_PBE0-D3(BJ)": {"ligand": "SMe", "distances_Å": {"Ga–S": 2.157}, "bond_order": 1.12, "relaxed_force_constant_N_per_m": 241, "ligand's_intrinsic_charge_e": -0.11, "ligand's_Bader_charge_e": -0.34, "electronic_energy_to_part_the_unrelaxed_fragments_kJ_per_mol": 324, "their_relaxation_afterwards_kJ_per_mol": {"the rest": -2, "the ligand": -2}}, "ceilings_on_the_rate": {"method": "A rough ceiling, as no path was searched: the equilibrium constant, times the rate at which the two products would rejoin if every collision of hard spheres 5 Å across did so, and at most kT/h. A barrier to rejoining, a change of spin or the need to line up makes the real rate lower, perhaps by powers of ten. It's the forward rate alone, in the high-pressure limit, so a small molecule at a reactor's pressure can be far slower, and a surface far faster. The rates aren't checked against measurements, and an error of 10 kJ/mol changes one 8-fold at 300 °C. The methods share their entropies, whose error can be tenfold too, and isn't in the spread.", "200 °C": {"log10_of_the_rate_per_s": {"ωB97M-V": -16.2, "PBE0-D3(BJ)": -15.7, "r²SCAN-D4": -15.3, "ωB97M(2)": -17.1, "CCSD(T)": -17.2}, "spread_across_methods_in_powers_of_ten": 1.9, "in_ωB97M-V": {"set_by": "the products' parting", "ΔH_kJ_per_mol": 313, "log10_of_the_prefactor_of_exp(−ΔH/RT)_per_s": 18.3}}, "300 °C": {"log10_of_the_rate_per_s": {"ωB97M-V": -10.1, "PBE0-D3(BJ)": -9.7, "r²SCAN-D4": -9.4, "ωB97M(2)": -10.8, "CCSD(T)": -11.0}, "spread_across_methods_in_powers_of_ten": 1.6, "in_ωB97M-V": {"set_by": "the products' parting", "ΔH_kJ_per_mol": 312, "log10_of_the_prefactor_of_exp(−ΔH/RT)_per_s": 18.3}}, "400 °C": {"log10_of_the_rate_per_s": {"ωB97M-V": -5.9, "PBE0-D3(BJ)": -5.5, "r²SCAN-D4": -5.2, "ωB97M(2)": -6.5, "CCSD(T)": -6.6}, "spread_across_methods_in_powers_of_ten": 1.4, "in_ωB97M-V": {"set_by": "the products' parting", "ΔH_kJ_per_mol": 311, "log10_of_the_prefactor_of_exp(−ΔH/RT)_per_s": 18.2}}}, "species": [{"species": "GaCl2(SMe)", "name": "dichloro(methanethiolato)gallium", "formula": "CH3Cl2GaS", "spin": "singlet", "starts_relaxed": {"by the learned potential": 24, "by DFT, until clearly higher": 3}, "in_PBE0-D3(BJ)": {"bonds_to_the_centre": [{"ligand": "Cl", "count": 2, "distances_Å": {"Ga–Cl": 2.115}, "bond_order": 0.99, "relaxed_force_constant_N_per_m": 257, "ligand's_intrinsic_charge_e": -0.29}, {"ligand": "SMe", "count": 1, "distances_Å": {"Ga–S": 2.157}, "bond_order": 1.12, "relaxed_force_constant_N_per_m": 241, "ligand's_intrinsic_charge_e": -0.11}], "angles_degrees": {"Cl–Ga–Cl": [118], "Cl–Ga–S": [121, 122]}, "centre's_charge_e": {"intrinsic": 0.71, "Bader": 1.48}, "dipole_moment_D": 2.5, "highest_filled_level_eV": -7.72, "orbital_gap_eV": 6.14, "zero_point_energy_kJ_per_mol": 109.8, "entropy_at_298_K_J_per_mol_K": 385, "strongest_harmonic_infrared_bands_[cm⁻¹,km/mol]": [[142, 10], [445, 83], [460, 83], [1468, 23], [3078, 10]], "atoms_Å": "Ga 0.000 0.000 0.000; Cl -1.602 -1.310 -0.437; Cl -0.425 2.080 0.099; C 2.890 0.821 0.652; S 2.000 -0.736 0.335; H 2.499 1.326 1.531; H 2.844 1.483 -0.209; H 3.925 0.536 0.831"}}, {"species": "GaCl2", "name": "gallium dichloride", "formula": "Cl2Ga", "spin": "doublet", "⟨S²⟩_in_ωB97M-V": 0.754, "starts_relaxed": {"by the learned potential": 8, "by DFT, until clearly higher": 3}, "in_PBE0-D3(BJ)": {"bonds_to_the_centre": [{"ligand": "Cl", "count": 2, "distances_Å": {"Ga–Cl": 2.154}, "bond_order": 1.04, "relaxed_force_constant_N_per_m": 208, "ligand's_intrinsic_charge_e": -0.29}], "angles_degrees": {"Cl–Ga–Cl": [119]}, "centre's_charge_e": {"intrinsic": 0.58, "Bader": 1.1}, "centre's_intrinsic_spin_population": 0.69, "dipole_moment_D": 1.74, "highest_filled_level_eV": -7.15, "orbital_gap_eV": 2.98, "zero_point_energy_kJ_per_mol": 5.3, "entropy_at_298_K_J_per_mol_K": 302, "strongest_harmonic_infrared_bands_[cm⁻¹,km/mol]": [[113, 4], [363, 22], [412, 102]], "atoms_Å": "Ga 0.000 0.000 0.000; Cl -2.016 -0.518 0.554; Cl 1.107 -1.304 -1.309"}}, {"species": "SMe", "name": "methanethiyl radical", "formula": "CH3S", "smiles": "C[S]", "spin": "doublet", "⟨S²⟩_in_ωB97M-V": 0.753}], "run_times": ["search over shapes, conformers and spins, with the learned potential OrbMol-v2, 3 runs (3 to 8 atoms): 11 to 31 s each on 4 vCPUs (AMD EPYC, Intel Xeon).", "PBE0-D3(BJ) relaxations and vibrations, in the DFT code, 3 runs (3 to 8 atoms): 32 to 333 s each on 4 vCPUs (AMD EPYC).", "single points in four functionals, with PBE0's charges and bond orders, in the DFT code, 3 runs (3 to 8 atoms): 21 to 101 s each on 4 vCPUs (AMD EPYC).", "CCSD(T) in a triple-zeta basis, and MP2 in a quadruple-zeta one, in the DFT code (8 atoms): 39 s on 16 vCPUs (AMD EPYC).", "CCSD(T) in a triple-zeta basis, and MP2 in a quadruple-zeta one, in the DFT code, 2 runs (3 to 5 atoms): 15 s each on 4 vCPUs (AMD EPYC).", "PBE0-D3(BJ) single points of the two unrelaxed fragments, in the DFT code (3 atoms): 8 s on 4 vCPUs (AMD EPYC)."]}